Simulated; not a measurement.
{"formula": "Li2TaVSe4", "space_group": "P-6m2", "property": "magnetic ground state among collinear orders", "method": {"name": "r²SCAN", "program": "dft", "known_error": "On metals of V to Ni other than oxides and halides in our tests, it told rightly whether a magnet has a net moment or is an antiferromagnet in 82 of 96, made strong magnets' net moments 14% too large on average, and gave moments to 13 of 22 that have no magnetic order. Its competing phases and elements may have used any of our builds. Put on one zero, their energies agreed within 0.13 meV per atom in nine of ten, but about one magnetic run in fifty ended in another state."}, "notes": ["The moments are spins alone, and a site's is that within a sphere whose radius is about 0.4 of its atom's shortest bond.", "The values with spin–orbit coupling rest on a further run, with no atom moved and the spins started along c. All the others leave it out.", "Plain r²SCAN's moments in the antiferromagnetic metals that we tested were about right where the measured ones are large, but 1 to 2 μB too high where those are about 2 μB or less. Plain r²SCAN also gives moments, small or large, to many metals that have no magnetic order.", "Without a U, r²SCAN can turn an insulating sulfide or selenide with moments into a metal, as r²SCAN did GaV₄S₈ in our tests, though most such metals had no gap in HSE06 either."], "caution": "Some of these results are doubtful; see the notes after them.", "structure": {"cell": {"a": 3.514, "c": 13.431}, "sites": [["Li", "2g", 0, 0, 0.254], ["Ta", "1a", 0, 0, 0], ["V", "1b", 0, 0, 0.5], ["Se", "2h", "1/3", "2/3", 0.1229], ["Se", "2i", "2/3", "1/3", 0.3834]], "relaxed_in": "r²SCAN", "starting_structure": "a calculated one from the Open Quantum Materials Database"}, "values": {"magnetic_order": "antiferromagnetic", "kind_of_order_is_decided_in_this_method": true, "net_moment_μB_per_formula_unit": 0.0, "site_moments_μB": {"V": [1.65, -1.65]}, "with_spin_orbit": {"sizes_of_spin_moments_μB": {"V": 1.64}}, "without_it_on_the_same_k_points": {"sizes_of_spin_moments_μB": {"V": 1.64}}, "list_of_orders_from_another_structure_or_filling": [{"order": "the ground state's order (spins opposed in 2/3 of the V–V pairs at 3.55 Å, 1/3 at 6.14 Å and none at 13.40 Å)", "energy_meV_per_magnetic_atom": -203}, {"order": "spins opposed in 2/3 of the V–V pairs at 3.55 Å, 2/3 at 6.14 Å and all at 13.40 Å", "energy_meV_per_magnetic_atom": -167}, {"order": "spins opposed in 2/3 of the V–V pairs at 3.55 Å, 2/3 at 6.14 Å and none at 13.40 Å", "energy_meV_per_magnetic_atom": -167}, {"order": "spins opposed in 1/3 of the V–V pairs at 3.55 Å, 2/3 at 6.14 Å and none at 13.40 Å", "energy_meV_per_magnetic_atom": -128}, {"order": "parallel spins", "energy_meV_per_magnetic_atom": 0}]}, "ground_state": {"method": "r²SCAN", "program": "dft", "energy_above_hull_meV_per_atom": 45}, "notes_on_the_results": {"notes": ["By their coarse meshes of k-points, the list's energies can be several meV off.", "The runs in the list of orders had another structure, spin state or filling of the orbitals than the ground state, so their energies don't measure the coupling of its spins.", "Spins are opposed in 2/3 of the V–V pairs at 3.51 Å. The spins form (110) layers 1.8 Å apart, two up and two down.", "This is the lowest state found from 11 collinear starts. The list's distances and energies, per V, are from rougher runs with fewer k-points, on the structure to which parallel spins first relaxed. With the two compared states relaxed and with the full k-points, this state lies 187 meV per V below parallel spins. The list leaves out further states, from +0.6 up.", "Parallel spins gain 31 meV per V on leaving the crystal's symmetry, under which the electrons share a degenerate level's orbitals equally. That comes from filling some of those orbitals rather than others, together with the distortion, and mostly from the filling if the atoms hardly move. The comparison of the orders allows for it.", "In its magnetic order, a distortion shifts atoms by up to 0.02 Å, which is averaged out in the structure that is given."]}}